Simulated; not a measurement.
{"material": "amorphous Mg₇₀Ga₂₀Zn₁₀", "nominal_atomic_percent": {"Ga": 20.0, "Mg": 70.0, "Zn": 10.0}, "how_its_cells_were_made": "The learned potential PET-MAD-S 1.6 cooled 6 melts of about 100 atoms (starting temperature 1000 to 1300 K) at 11 to 14 K/ps, with its pressure corrected to DFT's, to 45% of their starting temperature, and then to 300 K in a few ps. VASP, in r²SCAN at one k-point, without spin, then relaxed each glass's atoms and volume at 0 K. So fast a quench leaves more disorder than a real glass has, and the composition may really crystallise or unmix.", "cell": "Number 2 of 6. One cell's values scatter about the glass's.", "atoms_in_the_cell": {"Ga": 20, "Mg": 70, "Zn": 10}, "structure": {"method": "A learned potential's quench, relaxed in r²SCAN by VASP.", "cubic_cell_side_angstrom": 12.679, "positions_angstrom": {"Ga": [[9.46, 7.03, 9.98], [9.81, 1.51, 7.93], [4.0, 12.62, 8.02], [10.41, 3.33, 6.21], [10.76, 7.33, 1.37], [5.75, 3.96, 8.79], [4.31, 11.85, 12.46], [1.66, 10.18, 12.29], [2.26, 6.12, 4.86], [3.48, 8.77, 1.23], [2.01, 0.51, 12.65], [0.13, 4.27, 10.77], [4.48, 4.64, 1.46], [4.42, 4.58, 11.25], [8.28, 10.76, 11.66], [1.91, 1.59, 7.73], [11.85, 10.52, 8.64], [4.97, 9.58, 3.33], [6.42, 1.03, 4.82], [10.74, 4.66, 1.93]], "Mg": [[6.87, 0.28, 7.43], [10.42, 5.33, 11.82], [0.4, 11.11, 4.36], [3.02, 3.74, 3.74], [5.7, 12.11, 2.47], [4.18, 1.71, 1.27], [4.22, 9.71, 8.13], [0.68, 8.95, 1.96], [8.61, 8.45, 5.55], [4.43, 2.25, 6.49], [1.14, 1.74, 10.39], [9.6, 4.42, 8.81], [4.71, 6.7, 9.34], [9.76, 8.82, 8.08], [7.46, 6.47, 7.82], [7.69, 2.13, 9.98], [9.15, 11.86, 9.26], [1.35, 9.0, 9.51], [6.01, 3.45, 3.5], [11.15, 2.01, 3.01], [2.18, 6.84, 7.52], [5.33, 6.91, 0.04], [0.09, 3.9, 4.97], [7.59, 8.49, 2.74], [8.08, 1.21, 2.49], [6.08, 9.86, 0.44], [10.76, 2.06, 10.46], [12.49, 3.43, 8.04], [10.8, 9.05, 3.72], [12.18, 8.08, 11.76], [10.56, 10.02, 0.7], [7.58, 11.07, 4.59], [10.3, 11.88, 3.23], [9.17, 3.0, 0.31], [7.34, 5.4, 10.83], [5.61, 8.39, 5.81], [12.65, 11.97, 1.4], [5.92, 11.57, 10.0], [10.36, 6.07, 6.23], [7.02, 8.73, 9.96], [12.14, 6.47, 9.04], [4.56, 11.49, 5.46], [2.12, 6.48, 11.22], [12.47, 8.58, 6.44], [2.22, 3.66, 0.04], [7.28, 5.94, 4.82], [4.78, 6.72, 3.34], [8.53, 7.96, 12.49], [7.72, 5.51, 1.61], [4.44, 1.69, 10.52], [9.05, 3.86, 3.9], [9.96, 0.16, 0.14], [2.86, 11.41, 2.39], [2.55, 8.88, 4.74], [12.21, 0.99, 5.9], [2.3, 6.25, 1.88], [1.45, 1.45, 2.78], [4.02, 9.19, 11.1], [2.6, 11.76, 10.15], [6.34, 3.26, 0.04], [10.36, 11.11, 6.27], [9.13, 1.05, 5.29], [2.67, 4.12, 9.19], [12.39, 6.51, 3.6], [4.73, 5.33, 6.37], [12.23, 11.77, 11.13], [1.5, 11.23, 7.21], [12.25, 2.35, 0.27], [6.88, 0.35, 12.46], [7.48, 3.39, 6.58]], "Zn": [[0.11, 5.68, 0.47], [9.57, 6.57, 3.53], [10.31, 9.65, 10.62], [12.1, 0.39, 8.66], [7.24, 10.18, 7.45], [2.25, 4.1, 6.56], [4.04, 1.17, 3.86], [0.54, 3.96, 2.32], [8.21, 11.14, 1.65], [2.2, 0.42, 5.35]]}}, "density": {"method": "The volume that VASP's r²SCAN gave after the learned potential's quench.", "known_error": "Against 31 measured amorphous metals it was 3% high on average, and its root-mean-square error in a change was 9%.", "g_per_cm3": 3.05}, "resistivity": {"method": "Calculated by the Kubo–Greenwood formula, in r²SCAN without spin, by our plane-wave PAW DFT code, at 500 eV on a shifted 3×3×3 mesh. The formula's delta function is broadened to a half-width of 0.1 eV at 1/e of its height. The conductivity is averaged over the axes. The structure is VASP's relaxed one, with no thermal motion, so the temperature enters only by the Fermi function. Spin–orbit coupling, localisation beyond the cell, and a real sample's impurities, voids and surfaces are left out.", "known_error": "It narrowly missed our bar on 93 measured amorphous metals with under 40% of Mn, Fe and Co. It was about 10% low on average, and the root-mean-square error of the logarithm was 26% (32% among films), against 53% for one constant. By a split made afterwards, the 71 that are based on transition metals give 21% against 28%, with 83% of clearly different pairs in the right order, where our bar is 85%. All ten that measure over 300 µΩ cm came out at 0.4 to 0.7 of that. Only one of the 93 held nitrogen, and none was a boride or phosphide of an early transition metal.", "cautions": ["Some of these results are doubtful; see the notes after them."], "at_300_k_microohm_cm": 61.4, "at_other_broadenings_microohm_cm": {"0.05 eV": 71.5, "0.2 eV": 65.0, "0.4 eV": 69.9}, "notes_on_the_results": {"cautions": ["In this cell, the program found no broadening at which the conductivity is level at 300 K.", "Among the 16 checked alloys that were calculated at under 100 µΩ cm, one constant did nearly as well as this method (27% against 24%), and so good a conductor can need a larger cell."]}}, "density_of_states": {"method": "Our sums over the same levels, in r²SCAN without spin, by our plane-wave PAW DFT code, each broadened by exp(−x²/s²) with s = 0.15 eV, and counting both spins.", "known_error": "It wasn't checked against measurements. A measured Sommerfeld coefficient is larger than the bare one, by the electrons' coupling to vibrations and spins.", "at_the_fermi_level_per_ev_and_atom": 0.34}, "run_times": ["r²SCAN ground state and Kubo–Greenwood sums in our DFT code (100 atoms): 203 s on 16 vCPUs (AMD EPYC)."]}